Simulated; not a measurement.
{"formula": "LiMgAs", "space_group": "F-43m", "property": "large polarons", "method": {"name": "r²SCAN, by Fröhlich's model and Feynman's solution of it, from the band masses, the Born charges and the vibrations at Γ", "program": "dft", "known_error": "In our tests on six simple semiconductors and halides, the electrons' coupling lay within 20% of the value that follows from measurements in five (listed by Devreese, arXiv:cond-mat/0004497) and was half of it in CuCl (whose measured phonon we took from memory), and holes, edges of d or f bands and compounds of Pb, Bi or Po weren't tested."}, "notes": ["Spin–orbit coupling is left out. Where an edge is made of the levels of As, other than s levels, it can change that carrier's mass severalfold, and the other values change with the mass.", "Masses are in electron masses, at the polar phonons' energy from each band edge, and α is the Fröhlich coupling. The model leaves out short-range forces, which can trap a carrier whatever its α.", "The remaining notes are on the crystal's structure and ground state.", "The gap in r²SCAN is typically 20 to 30% too narrow, by our tests."], "structure": {"cell": {"a": 6.164}, "sites": [["Li", "4a", 0, 0, 0], ["Mg", "4b", 0.5, 0.5, 0.5], ["As", "4c", 0.25, 0.25, 0.25]], "relaxed_in": "r²SCAN", "starting_structure": "a calculated one from the Materials Project"}, "values": {"electron_frohlich_coupling": 0.598, "electron_polaron_binding_meV": 24, "electron_polaron_mass_m_e": 0.34, "hole_frohlich_coupling": 0.914, "hole_polaron_binding_meV": 38, "hole_polaron_mass_m_e": 0.8, "mean_longitudinal_polar_phonon_meV": 41}, "ground_state": {"method": "r²SCAN", "program": "dft", "energy_above_hull_meV_per_atom": 0, "magnetic_order": "none"}, "notes_on_the_results": {"notes": ["ε∞ is 6.81 and ε₀ is 11.3, and 1/ε∞ − 1/ε₀, as a mean over directions, is 0.0582. The longitudinal polar modes that screen most lie at about 40 meV.", "Electrons, at X: the conductivity mass is 0.31, and α uses ⟨√m⟩² = 0.31. Summed over the polar modes, α is 0.60, and with a mean phonon of 41 meV the length √(ħ/2mω) is 17.3 Å. The polaron is bound by 24.5 meV, and its mass is 0.34.", "Holes, at Γ: the conductivity mass is 0.66, and α uses ⟨√m⟩² = 0.74, over 3 bands. Summed over the polar modes, α is 0.91, and with a mean phonon of 41 meV the length √(ħ/2mω) is 11.3 Å. The polaron is bound by 37.6 meV, and its mass is 0.80. With the band's anisotropy, the coupling is taken to add to the polaron's mass as α = 1.05 would in a round band. By direction and band, the masses run from about 0.13 to 4.2 or more, so one mass stands for them only roughly."]}, "run_times": {"this_property": ["r²SCAN DFPT Γ-point phonons, permittivity and Born charges with their ground state (3 atoms, 6×6×6 k-mesh, further k-points of its own for the field's response): 10 s on 4 vCPUs (AMD EPYC 9R45).", "r²SCAN single point with band energies, 2 runs (3 atoms, 6×6×6 k-mesh): 5 s (bands at 56 k-points) and 5 s (bands at 49 k-points) on 4 vCPUs (AMD EPYC).", "Together these used 80 vCPU-seconds."]}}